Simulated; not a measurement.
{"formula": "La3SbO3", "space_group": "C2/m", "property": "orbital make-up of the electronic states", "method": {"name": "r²SCAN, with Löwdin's projections of the states", "program": "our DFT code", "known_error": "In our tests on 61 crystals, our DFT code and VASP agreed within 0.05 eV on a centre and 1 point on a share nine times in ten, but another choice of orbitals often changes a share by 10 to 60% of itself, and typically moves a centre by 0.1 eV, or by 0.3 for an early metal's d and 0.7 for a metal's p."}, "notes": ["Our DFT code projects the states on free atoms' orbitals, made orthogonal by Löwdin's method, and our own script averages over energy, so counts and shares are approximate.", "A shell's centre is the mean energy of the middle 80% of its filled states, over all its element's atoms, and its marks are the means around their 10% and 90% points. Its count includes its share of the bonds, so a formally empty shell has one too.", "What a shell has below the lowest energy that is counted, as in the 2s bands of N, O and F, is left out, so its count can be short.", "Energies are from the valence-band top, and states are counted down to −12 eV, or −17 for Sb 5s. A shell may have gaps between its marks, so its centre is a mean and needn't be a level. Weight in a distant band can pull a mark far out, and the centre too.", "The shares of the highest filled and the lowest empty state are means over any states that are degenerate with them. Those within 0.3 eV can differ, since a flatter band nearby can outweigh that state.", "The rest of the states lies in shells that aren't named, such as most elements' outer s, or in no orbital, as between the atoms. Most metals' empty p shells aren't projected on, so their neighbours' counts and shares take in part of that weight.", "The d shell of La is wide enough to take in part of the neighbours' states, so its weight in the filled states can be too high.", "The f shell of La is empty in the free atom, so its count is mixed in from other states, and its weight in the filled states depends much on the projection.", "r²SCAN puts the empty f levels of La too low, so their share of the lowest empty states can be too high.", "These states are calculated without spin–orbit coupling, which would split Sb 5p."], "structure": {"cell": {"a": 13.896, "b": 4.123, "c": 12.378, "beta": 118.66}, "sites": [["La", "4i", 0.1192, 0, 0.4443], ["La", "4i", 0.128, 0, 0.8989], ["La", "4i", 0.3463, 0, 0.7934], ["Sb", "4i", 0.377, 0, 0.3171], ["O", "4i", 0.0639, 0, 0.2022], ["O", "4i", 0.3105, 0, 0.5891], ["O", "4i", 0.3393, 0, 0.9883]], "relaxed_in": "r²SCAN", "starting_structure": "a measured one from the Crystallography Open Database"}, "values": {"filled_shells": {"La 5d": {"electrons_per_atom": 1.4, "centre_eV": -4.12, "lower_mark_eV": -6.1, "upper_mark_eV": -1.3}, "La 4f": {"electrons_per_atom": 0.2, "centre_eV": -3.4, "lower_mark_eV": -5.0, "upper_mark_eV": -0.9}, "Sb 5s": {"electrons_per_atom": 1.6, "centre_eV": -8.6, "lower_mark_eV": -8.9, "upper_mark_eV": -7.7}, "Sb 5p": {"electrons_per_atom": 3.9, "centre_eV": -1.67, "lower_mark_eV": -2.7, "upper_mark_eV": -0.8}, "O 2p": {"electrons_per_atom": 4.7, "centre_eV": -4.58, "lower_mark_eV": -5.3, "upper_mark_eV": -3.8}}, "shares_within_0.3_eV_of_the_valence_band_top_percent": {"Sb 5p": 64, "La 5d": 21, "La 4f": 9, "O 2p": 4, "the rest": 2}, "shares_within_0.3_eV_of_the_conduction_band_bottom_percent": {"La 5d": 64, "La 4f": 19, "O 2p": 7, "Sb 5p": 2, "the rest": 9}, "shares_of_the_highest_filled_state_percent": {"Sb 5p": 67, "La 5d": 15, "La 4f": 10, "O 2p": 5, "the rest": 2}, "shares_of_the_lowest_empty_state_percent": {"La 5d": 64, "La 4f": 20, "O 2p": 8, "the rest": 8}}, "ground_state": {"method": "r²SCAN", "program": "our DFT code", "energy_above_hull_meV_per_atom": 0, "magnetic_order": "none"}, "notes_on_the_results": {"notes": ["The remaining notes are on the crystal's structure and ground state.", "At its size, the gap in r²SCAN is typically 20 to 40% too narrow, by our tests, and can be under half the real one."]}, "run_times": {"this_property": ["Our DFT code, r²SCAN single point with density of states (14 atoms, 8×8×8 k-mesh, 14×14×14 k-mesh for the density of states): 98 s on 16 vCPUs (AMD EPYC)."]}}